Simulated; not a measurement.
{"formula": "MnTiO3", "space_group": "R3c", "property": "phonon spectrum", "method": {"name": "harmonic phonons by finite displacements in r²SCAN+U", "program": "The DFT code for the forces and phonopy 4.13 for the interpolation, with our own scripts for the force constants and sums", "known_error": "In our tests of r²SCAN on magnetic insulators, mostly with a U, the highest optical frequency at Γ, without any longitudinal shift, was typically 1% from the measured one and at worst 35% (17 crystals), and the entropy, which lacks the spins' part, up to 22% too low (4)."}, "notes": ["The force constants are from frozen waves at 4 distinct wavevectors, on a superlattice that is at least 10 Å across.", "The LO–TO splitting is from Born charges and ε∞ found by perturbation theory with PBEsol+U, on the crystal as relaxed in PBEsol+U, with a U of 3.9 eV on Mn, so the longitudinal modes and the highest frequency are less sure than the rest.", "The sums over the modes are given whether or not the crystal survives to each temperature, and leave out anharmonicity, thermal expansion and the spins' part.", "An instability between the calculated wavevectors could be missed, as could a weak one to a uniform strain.", "The Debye temperature is that of a Debye spectrum with the same mean frequency, and can lie far from the usual one, which rests on the sound waves.", "The dispersion's lines are in the reciprocal axes of the conventional cell, and run from Γ up to the wave that doubles the primitive cell. A point with * is interpolated, which is least sure for the lowest branches, and can make a real mode imaginary. At ζ = 0 the longitudinal modes have their shift for that direction.", "Wavevectors q are in the reciprocal axes of the conventional cell.", "The remaining notes are on the crystal's structure and ground state.", "The measured crystal that matches it was made under high pressure, and may be only metastable at normal pressure.", "A real form can lie above another if it is made at high pressure or temperature. DFT can also misrank two forms, as r²SCAN puts rutile above anatase, and hcp Co above bcc.", "In our tests on oxides of divalent Mn or Ni, the gap in r²SCAN with a U was mostly too narrow, by up to 1.8 eV.", "r²SCAN+U can choose the wrong magnetic order, or give one to a crystal that really has none."], "caution": "The crystal's structure or ground state is in some doubt; see the notes after the results.", "structure": {"cell": {"a": 5.203, "c": 13.777}, "sites": [["Mn", "6a", 0, 0, 0], ["Ti", "6a", 0, 0, 0.2219], ["O", "18b", 0.0568, 0.342, 0.2851]], "relaxed_in": "r²SCAN+U (U = 1.7 eV on Mn and 1.4 eV on Ti)", "starting_structure": "a measured one from the Crystallography Open Database"}, "values": {"has_imaginary_modes": false, "highest_frequency_cm-1": 773, "optical_frequencies_at_gamma_cm-1": [160, 183, 183, 189, 228, 228, 239, 239, 276, 276, 285, 314, 314, 337, 337, 371, 385, 388, 442, 442, 477, 545, 545, 563, 582, 582, 773], "frequencies_at_zone_boundary_cm-1": {"q = (0, 1/2, 1)": [117, 132, 139, 141, 166, 191, 193, 207, 211, 248, 265, 286, 287, 302, 322, 333, 348, 361, 366, 411, 414, 429, 443, 491, 511, 531, 560, 630, 741, 753], "q = (1/2, 0, 1/2)": [121, 121, 131, 131, 158, 158, 221, 221, 250, 250, 278, 278, 297, 297, 328, 328, 345, 345, 378, 378, 425, 425, 451, 451, 550, 550, 610, 610, 758, 758], "q = (0, 0, 3/2)": [130, 130, 130, 130, 155, 155, 244, 244, 244, 244, 265, 265, 302, 302, 302, 302, 364, 364, 408, 408, 408, 408, 487, 487, 554, 554, 554, 554, 755, 755]}, "dispersion_cm-1": {"(ζ, 0, 0)": {"ζ = 0": [0, 0, 0, 160, 183, 189, 199, 228, 234, 239, 242, 276, 285, 294, 314, 315, 337, 371, 385, 388, 436, 442, 477, 482, 545, 563, 578, 582, 750, 773], "ζ = 3/4*": [93, 121, 136, 159, 164, 176, 207, 229, 238, 239, 258, 287, 288, 300, 308, 323, 360, 368, 380, 386, 431, 432, 462, 470, 523, 562, 572, 599, 747, 758], "ζ = 3/2": [117, 132, 139, 141, 166, 191, 193, 207, 211, 248, 265, 286, 287, 302, 322, 333, 348, 361, 366, 411, 414, 429, 443, 491, 511, 531, 560, 630, 741, 753]}, "(ζ, ζ, 0)": {"ζ = 0": [0, 0, 0, 160, 183, 189, 199, 228, 234, 239, 242, 276, 285, 294, 314, 315, 337, 371, 385, 388, 436, 442, 477, 482, 545, 563, 578, 582, 750, 773], "ζ = 1/3*": [118, 130, 140, 143, 153, 160, 195, 217, 252, 255, 273, 279, 291, 295, 326, 337, 351, 364, 367, 399, 410, 424, 442, 452, 524, 543, 606, 621, 749, 753], "ζ = 1/2": [117, 132, 139, 141, 166, 191, 193, 207, 211, 248, 265, 286, 287, 302, 322, 333, 348, 361, 366, 411, 414, 429, 443, 491, 511, 531, 560, 630, 741, 753]}, "(0, 0, ζ)": {"ζ = 0": [0, 0, 0, 160, 183, 183, 202, 228, 228, 239, 239, 276, 276, 314, 314, 337, 337, 367, 371, 388, 442, 442, 444, 477, 545, 545, 582, 582, 724, 773], "ζ = 3/4*": [70, 70, 130, 156, 167, 167, 202, 229, 229, 255, 255, 282, 282, 311, 311, 330, 359, 363, 363, 387, 435, 435, 464, 486, 541, 541, 576, 576, 734, 770], "ζ = 3/2": [130, 130, 130, 130, 155, 155, 244, 244, 244, 244, 265, 265, 302, 302, 302, 302, 364, 364, 408, 408, 408, 408, 487, 487, 554, 554, 554, 554, 755, 755]}}, "density_of_states": {"bin_width_cm-1": 40, "percent_of_modes": [0, 1, 3, 11, 7, 7, 10, 10, 9, 9, 7, 7, 1, 6, 4, 3, 0, 0, 5, 1]}, "mean_frequency_cm-1": 352, "mean_frequency_by_element_cm-1": {"Mn": 189, "Ti": 316, "O": 418}, "debye_temperature_of_the_mean_frequency_K": 675, "widest_gap_cm-1": 94, "branch_groups": [{"branches": 24, "range_cm-1": [0, 491], "kinetic_energy_percent": {"O": 54, "Mn": 25, "Ti": 22}}, {"branches": 4, "range_cm-1": [511, 630], "kinetic_energy_percent": {"O": 84, "Ti": 15}}, {"branches": 2, "range_cm-1": [724, 773], "kinetic_energy_percent": {"O": 88, "Ti": 11}}], "zero_point_energy_meV_per_atom": 65.4, "vibrational_free_energy_meV_per_atom": {"50 K": 65, "100 K": 64, "200 K": 57, "298 K": 41, "600 K": -41, "1000 K": -207}, "vibrational_entropy_J_per_K_mol_atoms": {"50 K": 0.7, "100 K": 3.6, "200 K": 11.3, "298 K": 18.3, "600 K": 33.4, "1000 K": 45.6}, "isochoric_heat_capacity_J_per_K_mol_atoms": {"50 K": 1.9, "100 K": 7.2, "200 K": 15.3, "298 K": 19.3, "600 K": 23.2, "1000 K": 24.3}, "isochoric_specific_heat_at_298_K_J_per_g_K": 0.642, "mean_on_site_force_constant_N_per_m": {"Mn": 139, "Ti": 350, "O": 190}, "rms_displacement_along_one_axis_at_298_K_Å": {"Mn": 0.078, "Ti": 0.062, "O": 0.076}, "rms_displacement_along_one_axis_at_0_K_Å": {"Mn": 0.044, "Ti": 0.038, "O": 0.055}, "rms_displacement_by_axis_at_298_K_Å": {"Mn": {"c": 0.084, "perpendicular to c": 0.075}, "Ti": {"c": 0.061, "perpendicular to c": 0.063}, "O": {"c": 0.08, "perpendicular to c": 0.074}}}, "measured": ["Measured on MnTiO3 (R-3): heat capacity 99.82 J/(mol K) (298 K).", "Measured on MnTiO3 (R-3): heat capacity 19.97 J/(K·mol of atoms) (298 K).", "Measured on MnTiO3 (MnTiO3 I, ilmenite, R-3): heat capacity 23.93 cal/(mol K), or 20.02 J/(K·mol of atoms) (298.15 K).", "Measured on MnTiO3 (ilmenite, R-3): highest zone-centre phonon 684 cm⁻¹ (ceramic, 300 K, Raman spectroscopy).", "Measured on MnTiO3 (pyrophanite, R-3): standard entropy 105.5 J/(mol K) (298 K).", "Measured on MnTiO3 (R-3): standard entropy 105.9 J/(mol K) (298 K).", "Measured on MnTiO3 (R-3): standard entropy 105.86 J/(mol K), or 21.172 J/(K·mol of atoms) (298 K)."], "ground_state": {"method": "r²SCAN+U", "program": "dft", "energy_above_hull_meV_per_atom": 37, "magnetic_order": "antiferromagnetic"}, "notes_on_the_results": {"notes": ["The optical frequencies at Γ are without the shift of the longitudinal modes, which takes none above the highest.", "The zone's boundary is listed only where a wave doubles the cell. The softest mode there has 63% of its kinetic energy on Mn, 20% on Ti and 18% on O. Mn moves furthest.", "The forces are those of its calculated antiferromagnetic order at 0 K.", "The remaining notes are on the crystal's structure and ground state.", "The crystal lies 37 meV per atom above another structure of this formula, a measured one (COD 9007384) in space group R-3."]}, "run_times": {"this_property": ["r²SCAN+U single point (10 atoms, 6×6×6 k-mesh, spin-polarised): 30 s on 4 vCPUs (AMD EPYC).", "r²SCAN+U single point, 45 runs (spin-polarised): from 14 s (10 atoms, 6×6×6 k-mesh) to 34 s (20 atoms, 108 k-points) on 16 vCPUs (AMD EPYC), summing to 20 min.", "PBEsol+U single point, 2 runs (10 atoms, spin-polarised): 15 s (108 k-points) and 15 s (7×7×7 k-mesh) on 4 vCPUs.", "PBEsol+U relaxation (10 atoms, 108 k-points, spin-polarised, 6 steps): 11 s on 4 vCPUs (Intel Xeon 6975P-C).", "PBEsol+U single point with band energies, 3 runs (10 atoms, 7×7×7 k-mesh, spin-polarised): from 17 s (bands at 92 k-points) to 27 s (bands at 37 k-points) on 4 vCPUs (Intel Xeon), summing to 69 s.", "PBEsol+U DFPT permittivity and Born charges with their ground state (10 atoms, 162 k-points, 648-point k-mesh for the field's response in a reduced basis, 2,592-point k-mesh for the sum of the electric susceptibility, spin-polarised): 2.6 min on 16 vCPUs (AMD EPYC).", "phonopy, phonon spectrum and thermal properties from given force constants (10 atoms): 3 s on 4 vCPUs (AMD EPYC).", "phonopy, phonon density of states from given force constants (10 atoms): 2 s on 4 vCPUs (AMD EPYC).", "phonopy, phonon dispersion from given force constants (10 atoms): 1 s on 4 vCPUs (AMD EPYC).", "Together these used 6.2 vCPU-hours."]}}